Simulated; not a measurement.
{"formula": "U3Sb4", "space_group": "I-43d", "property": "electric field gradients and quadrupole couplings", "method": {"name": "r²SCAN+rVV10", "program": "dft", "known_error": "In our tests on 74 crystals, none a known magnet or with a U, 83 quadrupole couplings lay typically 10% from the measured ones, but small ones can be far off, and in four salts with nearly degenerate d orbitals Fe's Mössbauer splittings were mostly 1.6 to 3 times too large."}, "notes": ["The gradients are for atoms at rest. Vzz is the tensor's principal value of largest size. A coupling is the size of eQVzz/h, for the isotope's tabulated quadrupole moment Q (Stone, IAEA, INDC(NDS)-0833, 2021).", "Spin–orbit coupling is left out, which can move the gradients at and beside U and Sb. In our tests it moved some heavy elements' by next to nothing, and Bi's in Bi₂Se₃ by over half.", "The remaining notes are on the crystal's structure and ground state.", "A partly filled 5f shell has several states in r²SCAN, and a calculation can end in one that is up to 0.1 eV per atom above the lowest, with another gap and another ranking of the magnetic orders. In our tests, r²SCAN's volumes for metals with moments on uranium ran from 4% too small to 7% too large.", "DFT can miss strong correlation in the 5f bands of uranium, so the real states at the Fermi level may be quite different.", "r²SCAN+rVV10 can give a metal moments that are too large, or that the real one lacks, and can choose the wrong order."], "caution": "The crystal's structure or ground state is in some doubt; see the notes after the results.", "structure": {"cell": {"a": 9.207}, "sites": [["U", "12a", 0.375, 0, 0.25], ["Sb", "16c", 0.079, 0.079, 0.079]], "relaxed_in": "r²SCAN+rVV10", "starting_structure": "a measured one from the Crystallography Open Database"}, "values": {"sites": {"U": {"Vzz_1e21_V_per_m2": null}, "Sb": {"Vzz_1e21_V_per_m2": 5.64, "asymmetry": 0.23, "Vzz_axis": "at 70° to its shortest bond (to U)", "isotope": "121Sb", "quadrupole_coupling_size_MHz": 74.1, "highest_NQR_line_MHz": 22.0}}}, "ground_state": {"method": "r²SCAN+rVV10", "program": "dft", "energy_above_hull_meV_per_atom": 29, "magnetic_order": "ferrimagnetic"}, "notes_on_the_results": {"notes": ["In 10²¹ V/m², Vzz comes out as +5.71 (asymmetry 0.00) at U. That isn't given as a value, since the f shell may be partly filled, and this calculation can't be relied on for which of its orbitals are filled.", "By Löwdin's projections, Sb's p orbital along the axis of Vzz holds 1.12 electrons, and the two across it 1.16 each on average. These counts move charge from anions to cations, so they compare only between sites with like neighbours, and to about 0.03 electron. In our tests an imbalance of under 0.2 electron followed the gradient poorly.", "The gradients are those of the magnetic state, whose order, uneven filling of the orbitals or slight distortion can give a site a gradient or an asymmetry that the structure's symmetry forbids. Where it makes a site's atoms differ, the largest is given. Vzz runs from −2.18 to +5.71 at U. An NQR line leaves out the hyperfine field of that order, which would split it.", "The remaining notes are on the crystal's structure and ground state.", "The ground state's moments on uranium are the spins alone, without the orbital moments that spin–orbit coupling brings. The real moments on uranium, and their order, may be quite different, and in many such metals they vanish.", "In its magnetic order, a distortion strains the crystal by up to 0.3% and shifts atoms by up to 0.03 Å, which is averaged out in the structure that is given."]}, "run_times": {"this_property": ["r²SCAN+rVV10 single point with electric field gradients, 2 runs (14 atoms, spin-polarised): 3.6 min (256 k-points) and 4.0 min (8×8×8 k-mesh) on 16 vCPUs (AMD EPYC).", "r²SCAN+rVV10 single point (14 atoms, 256 k-points, spin-polarised): 3.4 min on 16 vCPUs (AMD EPYC).", "Together these used 2.9 vCPU-hours."]}}